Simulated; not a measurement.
{"formula": "Ti2(SO4)3", "space_group": "P-1", "property": "pair of antisites", "of": {"defect": "O and S on each other's sites", "charge": 0}, "method": {"name": "r²SCAN+U (U = 1.4 eV on Ti) supercell, relaxed in a fixed cell", "program": "dft", "known_error": "It wasn't checked against measurement; in our tests larger cells changed it by up to 0.52 eV, and may change it by more where the two atoms aren't neighbours or leave their sites."}, "notes": ["Only the neutral defect was calculated, though in a crystal with a gap a charged one may cost less.", "An element's sites are numbered in the order in which the structure lists them.", "The remaining notes are on the crystal's structure and ground state.", "r²SCAN+U can choose the wrong magnetic order, or give one to a crystal that really has none.", "A U can give moments to a compound with one d electron that really has none, as it does the metal SrVO₃, and VO₂, whose ions really pair.", "With a U, an order of the d orbitals can distort a crystal far more than it really does."], "caution": "The crystal's structure or ground state is in some doubt; see the notes after the results.", "values": {"energy_to_exchange_two_nearby_atoms_eV": null}, "structure": {"cell": {"a": 8.4, "b": 8.406, "c": 8.924, "alpha": 62.94, "beta": 62.1, "gamma": 60.76}, "sites": [["Ti", "2i", 0.1438, 0.1425, 0.068], ["Ti", "2i", 0.3526, 0.3543, 0.4474], ["S", "2i", 0.0325, 0.4677, 0.2471], ["S", "2i", 0.2524, 0.9631, 0.7497], ["S", "2i", 0.4512, 0.7551, 0.2557], ["O", "2i", 0.02, 0.62, 0.0794], ["O", "2i", 0.1136, 0.2809, 0.2156], ["O", "2i", 0.1171, 0.893, 0.762], ["O", "2i", 0.1598, 0.4769, 0.3101], ["O", "2i", 0.1601, 0.5143, 0.6202], ["O", "2i", 0.2042, 0.9848, 0.9234], ["O", "2i", 0.2339, 0.1514, 0.6142], ["O", "2i", 0.2622, 0.8891, 0.2363], ["O", "2i", 0.3949, 0.2007, 0.907], ["O", "2i", 0.4511, 0.83, 0.7054], ["O", "2i", 0.465, 0.7685, 0.4083], ["O", "2i", 0.4657, 0.5593, 0.2892]], "relaxed_in": "r²SCAN+U (U = 1.4 eV on Ti)", "starting_structure": "a calculated one from the Materials Project"}, "ground_state": {"method": "r²SCAN+U", "program": "dft", "energy_above_hull_meV_per_atom": 9, "magnetic_order": "ferromagnetic", "kind_of_order_is_decided_in_this_method": false}, "notes_on_the_results": {"notes": ["Its energy isn't settled. It changes the moments of atoms over 5.0 Å away by up to 0.7 μB, so the supercell has left the crystal's magnetic state. It changes how the orbitals are filled over 5.0 Å away, so the supercell has left the crystal's state. A pair that lies 0.26 eV above the cheapest fails a check. In a supercell of 136 atoms that repeats every 12.3 Å, the calculation gave 6.07 eV for the exchange of O12–S1 (4.31 Å). The cell's net moment changed by −6.00 μB. A lone swap's energy in this crystal may be very different, so nothing here counts as a value. A learned potential (PET-OMat) gave DFT its first guess. O3–S2 (1.46 Å), O10–S2 (1.47 Å), O4–S1 (1.47 Å), O12–S3 (1.48 Å), O6–S2 (1.48 Å), O8–S3 (1.47 Å), O1–S1 (1.47 Å), O2–S1 (1.48 Å), O9–S3 (1.46 Å), O7–S2 (1.48 Å), O11–S3 (1.48 Å) and O5–S1 (1.47 Å) don't count, since on relaxing one of the two atoms goes back to its own site. But the exchange of O3–S2 (1.46 Å) then leaves another defect, with an atom of S 1.3 Å from the nearest S site. That takes only about 1.2 eV, on the relaxation's k-points and with no further check, so the crystal may disorder more easily than its swap suggests.", "The remaining notes are on the crystal's structure and ground state.", "The crystal's relaxation began in space group R-3 with 34 atoms in the primitive cell, and didn't keep that symmetry.", "The magnetic order is undecided, since the lowest states are too close to rank with confidence.", "The gap depends on the order: in r²SCAN+U and on the same k-points, another state, with opposed spins and no net moment, has a gap that is 0.07 eV wider."]}, "run_times": {"this_property": ["The learned potential PET-OMat, relaxations of a supercell with an antisite pair, 2 runs (136 atoms): 7.3 min (12 defect positions) and 14 min (61 defect positions) on 16 vCPUs.", "r²SCAN+U relaxation in a fixed cell, 65 runs (136 atoms, 8 k-points, spin-polarised): from 12 min (11 steps) to 73 min (27 steps) on 16 vCPUs, summing to 41 h.", "r²SCAN+U single point, 16 runs (spin-polarised): from 30 s (34 atoms, 32 k-points) to 5.9 min (136 atoms, 12 k-points) on 16 vCPUs (Intel Xeon), summing to 57 min.", "Together these used 670 vCPU-hours.", "Its runs, timed or not, include those on the perfect crystal."]}}